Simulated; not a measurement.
{"formula": "YMg2PaS6", "space_group": "R3", "property": "refractive index and optical absorption", "method": {"name": "r²SCAN by independent particles, moved to HSE06's gap, without excitons, local fields, phonons or spin–orbit coupling", "program": "dft", "known_error": "In our tests on 54 crystals with direct gaps over 1.2 eV, it missed the refractive index measured below the gap by 3% on average, while Abbe numbers were about a quarter too high, and absorption near the edge was often only half the measured."}, "notes": ["If p, d or f levels of Pa form a band edge, spin–orbit coupling mixes them, which can brighten a weak or forbidden transition, though not one that parity forbids. r²SCAN misplaces the f levels of Pa, so the transitions from or to them are unreliable.", "The onsets share the error of HSE06's gap. In our three tests on gaps that end in an empty f level, HSE06 without spin–orbit coupling lay 0 to 1.1 eV above the measured optical gap.", "Coordinates of k are in the reciprocal axes of the conventional cell.", "The remaining notes are on the crystal's structure and ground state.", "Few compounds of Pa have been made, so a missing competing phase is likelier than usual.", "The gap in r²SCAN is typically 20 to 30% too narrow, by our tests.", "With spin–orbit coupling a gap in r²SCAN is usually too narrow, so it needn't be nearer the real one than the gap without."], "caution": "Some of these results are doubtful; see the notes after them.", "values": {"refractive_index_at_long_wavelengths": 2.38, "electronic_permittivity": 5.67, "refractive_index_at_589_nm": 2.52, "refractive_index_at_589_nm_by_polarisation": {"across c": 2.52, "along c": 2.53}, "birefringence_at_long_wavelengths": 0.006, "birefringence_at_589_nm": 0.01, "abbe_number": 12, "onset_of_direct_absorption_at_1_per_μm_eV": 3.26, "onset_above_band_gap_eV": 0.06, "onset_of_direct_absorption_at_10_per_μm_eV": 3.53, "direct_absorption_at_589_nm_per_μm": 0, "efficiency_of_an_ideal_solar_cell_0.5_μm_thick_by_direct_absorption_percent": 2.3}, "structure": {"cell": {"a": 6.638, "c": 18.111}, "sites": [["Y", "3a", 0, 0, 0], ["Mg", "3a", 0, 0, 0.1952], ["Mg", "3a", 0, 0, 0.6998], ["Pa", "3a", 0, 0, 0.5052], ["S", "9b", 0.0237, 0.673, 0.7671], ["S", "9b", 0.0393, 0.3523, 0.2662]], "relaxed_in": "r²SCAN", "starting_structure": "a calculated one from the Alexandria database"}, "ground_state": {"method": "r²SCAN", "program": "dft", "energy_above_hull_meV_per_atom": 39, "magnetic_order": "none"}, "notes_on_the_results": {"notes": ["Every transition is moved up by 1.08 eV, which makes the least direct gap 3.24 eV, as in HSE06. The band gap in HSE06 is 3.21 eV, and without phonons nothing is absorbed between the two.", "The transition across r²SCAN's least direct gap, at a point near k = (0.55, −0.27, 0.16), is weak: its Kane energy 2|p|²/m is 0.02 eV, as a mean over polarisations (0.01 across c and 0.04 along c). The first transition at that point whose mean Kane energy is 1 eV or more lies 2.28 eV higher.", "The polarisations' onsets lie close together: their spread, from where one reaches 1 per μm to where all do, is 0.01 eV.", "Up to 10 eV, the mean ε₂, smoothed by 0.1 eV, has peaks of 6.1 at 4.1 eV, 8.3 at 6.1 eV and 6.2 at 8.9 eV.", "Spin–orbit coupling, which is left out, narrows the least direct gap by 0.20 eV, and may move the onsets by as much."]}, "run_times": {"this_property": ["HSE06 single point with band energies (10 atoms, 50 k-points, bands at 5 k-points): 2.3 min on 16 vCPUs (Intel Xeon).", "r²SCAN single point with independent-particle optics (10 atoms, 98 k-points, 101 bands, k·p interpolation between the k-points): 59 s on 4 vCPUs (Intel Xeon).", "r²SCAN single point with independent-particle optics (10 atoms, 98 k-points, 1 k-point for the optics, 35 empty bands): 30 s on 4 vCPUs (Intel Xeon).", "Together these used 42 vCPU-minutes."]}}